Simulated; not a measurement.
{"material": "amorphous SiO₂/largely crystalline HfO₂ with an oxide layer of 75% Pr and 25% Zr", "family": "dipole layers between amorphous silica and largely crystalline hafnia", "design": {"dopant": "Zr", "codopant": "Pr", "share": 75}, "added_cations_1e14_per_cm2": {"Pr": 5.44, "Zr": 1.81}, "method": "Learned potentials made this structure. NEP89 quenched the two films, and PET-MAD relaxed them, and then, with every mass set to 25 u, melted the middle of the stack at 5000 K, held it at 3200 K for 4.5 ps, cooled it to 1400 K in 9 ps and then to 100 K, and relaxed it. r²SCAN in our DFT code at 500 eV (PAW, Γ point, dipole correction) then relaxed it for up to 12 steps, towards 0.12 eV/Å. Atoms tagged 0 stayed where the potentials put them, and those tagged 2 moved as one body. The undoped stacks' and crystalline oxides' values were calculated beforehand in our DFT code, with the same PAW files. A threshold shift is the vacuum step of a blank, which is the same stack with a layer of HfO₂, less this stack's. The learned potential is poor for open 4f shells, so it melted La in place of Pr, and only the DFT relaxation tells the two apart. There Pr is trivalent, with its 4f electrons held in the core, so their levels are left out of the gap.", "check_against_measurements": "This method missed its check: for six elements, differences between mean shifts were 0.32 V off, where 0.25 was allowed and predicting no change gives 0.44. That supports a large change's direction, and not its size. The other quantities are unchecked. No measured shift was compared for Pr. No measured shift was compared for Zr.", "limits": "There is no silicon channel, gate metal or fixed charge, and the layer was put at the interface by hand. The potentials have no explicit long-range electrostatics. PET-MAD's energies favour large dipoles more than r²SCAN's do, so it probably exaggerates differences between layers. The slab's free faces can set its gap. The melt's height is fixed by an assumed volume for each oxide, which the added thickness mostly repeats.", "note": "This is one small glass. Its step scatters from glass to glass by 0.6 to 1.2 V, depending on the layer, so only the mean of many is a prediction. A state's shares are as our DFT code divides it among the atoms, and another division would give other shares.", "caution": "Some of these results are doubtful; see the notes after them.", "zero_of_the_shifts": "The blank only adds HfO₂ to HfO₂, which should shift nothing, yet its vacuum step lies 0.26 ± 0.05 V from that of the stack with no layer, for an unknown cause. So the zero of these shifts is unsure by about that much, and those from the blank were mostly more negative than the measured ones.", "threshold_shift_of_all_cells_V": {"mean": -0.411, "standard_error": 0.062, "cells": 128, "mean_from_the_stack_with_no_layer": -0.146}, "r2SCAN": {"vacuum_step_hafnia_less_silica_eV": -1.567, "slab_gap_eV": 4.129, "highest_filled_state_shares": {"O": 0.94, "Si": 0.04, "Hf": 0.0, "Pr": 0.01, "Zr": 0.0}, "lowest_empty_state_shares": {"O": 0.4, "Si": 0.0, "Hf": 0.53, "Pr": 0.06, "Zr": 0.01}, "threshold_shift_V": 0.569, "largest_force_left_eV_per_angstrom": 0.036, "dopants": {"Pr": {"effective_coordination_number": 6.11, "oxygen_bond_angstrom": 2.444, "share_of_its_oxygens_on_Si": 0.47, "share_of_its_oxygens_on_Hf": 0.66}, "Zr": {"effective_coordination_number": 4.45, "oxygen_bond_angstrom": 2.039, "share_of_its_oxygens_on_Si": 0.6, "share_of_its_oxygens_on_Hf": 0.5}}, "Si_O_Si_bridges": 40, "oxygens_on_one_Si": 16, "O_O_bonds": 0}, "structure_from_the_learned_potentials": {"cell_angstrom": [10.5, 10.5, 30.0], "elements": "O O Si Si Si Si O Si O O O Si O O O O O O O O Si Si Si Si O O O O O O O Si O O O O O O Si O Si O O O Si Si Si Si O O Si Si Si O O O Si O O O O O O Si Si Si O O O O O O Hf O O O Hf O Hf O O Hf Hf O Hf O O O O Hf O Hf Hf O O O O O O O O O O O O O O O O Hf O O Hf Hf O Hf O O O O Hf Hf Hf O Hf Hf Hf Hf O O O O O O Hf O O O O Hf Hf O O Hf Pr O O O Zr Pr O O O O Pr Pr O Pr O O O O Pr Zr O", "tags": "010000111110011101010010010000100010011011011011111011111011000100110000112111222221222122211122112221212111111212222112121212211211222112112121111111111111111111111", "positions_angstrom": [[1.488, 1.186, 7.181], [3.981, 0.984, 10.703], [5.208, 3.607, 6.525], [2.001, 6.512, 8.746], [0.108, 1.765, 7.876], [2.524, 10.424, 6.955], [0.229, 2.488, 14.603], [9.637, 1.223, 10.852], [8.897, 0.668, 14.342], [5.954, 10.21, 11.877], [0.013, 1.312, 12.23], [10.142, 4.735, 8.176], [2.964, 9.984, 8.474], [9.479, 7.654, 9.808], [7.315, 8.243, 10.982], [9.159, 10.185, 10.766], [0.076, 7.246, 5.382], [9.952, 6.68, 12.51], [6.92, 10.474, 6.394], [6.631, 8.359, 13.566], [5.449, 0.636, 6.728], [6.545, 5.991, 6.667], [4.174, 1.732, 14.75], [3.738, 6.014, 6.39], [5.057, 3.62, 8.142], [6.565, 3.871, 10.226], [7.717, 6.801, 5.911], [5.443, 2.107, 6.048], [2.614, 6.814, 5.558], [1.752, 9.341, 6.024], [2.615, 7.17, 10.116], [5.653, 4.68, 9.205], [9.348, 0.839, 7.366], [1.266, 7.563, 7.75], [6.701, 6.977, 15.829], [9.539, 5.99, 7.355], [3.376, 6.123, 7.975], [4.608, 8.481, 15.431], [9.872, 3.666, 15.319], [9.103, 8.836, 6.496], [6.135, 8.624, 12.04], [0.032, 1.63, 9.53], [10.342, 3.314, 7.395], [1.015, 0.078, 14.476], [7.084, 3.08, 11.554], [9.23, 7.217, 6.311], [4.945, 0.929, 12.043], [6.173, 8.382, 15.108], [4.857, 5.857, 10.112], [9.199, 4.475, 9.431], [10.39, 1.038, 13.83], [4.172, 0.146, 9.353], [4.232, 7.421, 10.346], [7.453, 4.186, 12.646], [4.81, 7.679, 11.886], [4.639, 8.95, 9.797], [10.5, 6.134, 13.861], [7.96, 9.428, 8.591], [4.175, 0.727, 13.452], [8.298, 2.127, 11.079], [6.523, 4.466, 6.099], [3.907, 4.44, 5.962], [3.986, 0.092, 6.208], [8.546, 8.904, 9.998], [1.427, 7.761, 6.133], [8.323, 10.082, 7.164], [5.789, 2.278, 12.123], [2.281, 6.422, 16.465], [5.176, 6.732, 6.2], [1.083, 5.178, 8.786], [6.45, 5.825, 8.318], [5.37, 0.556, 8.347], [7.32, 0.882, 19.762], [1.914, 9.666, 17.221], [7.548, 4.233, 22.796], [4.031, 5.346, 19.097], [7.889, 7.769, 17.387], [8.596, 2.529, 19.849], [7.548, 8.014, 24.175], [0.553, 6.767, 22.594], [4.048, 4.238, 22.806], [5.799, 5.349, 23.079], [4.046, 8.017, 24.181], [9.464, 0.42, 17.37], [5.798, 0.105, 23.088], [0.548, 4.238, 22.805], [9.298, 1.468, 24.568], [6.722, 1.261, 17.782], [2.297, 1.473, 24.575], [4.048, 2.769, 24.199], [5.798, 1.47, 24.565], [0.314, 6.729, 20.547], [7.264, 7.526, 20.686], [0.827, 5.791, 18.806], [2.298, 9.165, 24.612], [2.298, 3.917, 24.618], [4.456, 5.296, 15.118], [1.099, 8.494, 19.776], [9.294, 3.913, 24.617], [0.551, 9.492, 22.795], [4.04, 1.52, 22.612], [6.8, 6.866, 18.771], [2.297, 6.722, 24.559], [5.781, 0.49, 20.927], [7.547, 1.515, 22.61], [8.725, 5.867, 17.22], [0.82, 0.567, 19.221], [5.979, 5.694, 20.936], [2.712, 0.102, 20.956], [4.036, 1.665, 20.561], [9.851, 8.127, 17.648], [4.036, 6.768, 22.595], [9.903, 9.548, 19.18], [0.55, 8.015, 24.18], [5.8, 9.161, 24.607], [2.298, 0.111, 23.093], [7.548, 9.488, 22.789], [5.513, 2.716, 19.516], [5.972, 4.153, 17.251], [4.046, 9.492, 22.795], [2.252, 4.33, 19.161], [0.548, 2.768, 24.2], [0.179, 6.321, 16.975], [9.299, 6.718, 24.547], [2.644, 9.664, 19.127], [9.298, 5.349, 23.079], [2.298, 5.355, 23.084], [4.224, 6.774, 20.531], [2.408, 2.926, 20.581], [5.801, 3.915, 24.618], [7.749, 9.412, 18.977], [3.789, 8.051, 18.993], [5.796, 6.721, 24.546], [0.55, 1.52, 22.613], [7.548, 2.766, 24.196], [9.259, 5.483, 20.906], [9.245, 0.322, 20.752], [9.297, 9.158, 24.605], [3.064, 3.513, 17.359], [0.082, 2.028, 20.36], [9.3, 0.105, 23.088], [0.607, 3.09, 18.777], [7.546, 6.761, 22.591], [4.945, 2.364, 17.484], [7.344, 4.42, 19.182], [8.546, 2.992, 15.964], [3.669, 1.049, 16.118], [7.153, 9.372, 16.025], [8.043, 0.859, 16.181], [1.382, 1.51, 17.0], [0.096, 7.23, 15.089], [2.264, 5.796, 20.934], [9.415, 4.94, 14.413], [3.686, 0.974, 18.668], [6.71, 4.5, 14.96], [4.57, 6.478, 17.172], [5.563, 8.288, 20.941], [8.531, 5.927, 10.941], [9.262, 8.086, 20.536], [5.656, 2.256, 15.287], [0.53, 4.312, 16.281], [1.482, 5.456, 13.805], [2.213, 8.772, 15.194], [2.606, 4.645, 15.227], [3.155, 2.917, 14.391]]}, "structure_after_r2SCAN": {"cell_angstrom": [10.5, 10.5, 30.0], "elements": "O O Si Si Si Si O Si O O O Si O O O O O O O O Si Si Si Si O O O O O O O Si O O O O O O Si O Si O O O Si Si Si Si O O Si Si Si O O O Si O O O O O O Si Si Si O O O O O O Hf O O O Hf O Hf O O Hf Hf O Hf O O O O Hf O Hf Hf O O O O O O O O O O O O O O O O Hf O O Hf Hf O Hf O O O O Hf Hf Hf O Hf Hf Hf Hf O O O O O O Hf O O O O Hf Hf O O Hf Pr O O O Zr Pr O O O O Pr Pr O Pr O O O O Pr Zr O", "tags": "010000111110011101010010010000100010011011011011111011111011000100110000112111222221222122211122112221212111111212222112121212211211222112112121111111111111111111111", "positions_angstrom": [[1.488, 1.186, 7.181], [4.025, 0.988, 10.705], [5.208, 3.607, 6.525], [2.001, 6.512, 8.746], [0.108, 1.765, 7.876], [2.524, 10.424, 6.955], [0.469, 2.481, 14.517], [9.717, 1.202, 10.843], [9.138, 0.649, 14.254], [6.07, 10.212, 11.729], [0.184, 1.285, 12.154], [10.142, 4.735, 8.176], [2.964, 9.984, 8.474], [9.554, 7.666, 9.737], [7.373, 8.187, 10.912], [9.204, 10.174, 10.755], [0.076, 7.246, 5.382], [10.121, 6.664, 12.39], [6.92, 10.474, 6.394], [6.758, 8.408, 13.472], [5.449, 0.636, 6.728], [6.545, 5.991, 6.667], [4.413, 1.781, 14.653], [3.738, 6.014, 6.39], [5.057, 3.62, 8.142], [6.618, 3.892, 10.194], [7.717, 6.801, 5.911], [5.443, 2.107, 6.048], [2.614, 6.814, 5.558], [1.752, 9.341, 6.024], [2.623, 7.161, 10.122], [5.653, 4.68, 9.205], [9.348, 0.839, 7.366], [1.266, 7.563, 7.75], [6.928, 6.996, 15.716], [9.539, 5.99, 7.355], [3.376, 6.123, 7.975], [4.828, 8.499, 15.406], [10.125, 3.676, 15.213], [9.103, 8.836, 6.496], [6.207, 8.628, 11.958], [0.077, 1.623, 9.514], [10.342, 3.314, 7.395], [1.28, 0.098, 14.401], [7.184, 3.104, 11.504], [9.23, 7.217, 6.311], [5.073, 0.93, 11.977], [6.383, 8.415, 15.035], [4.861, 5.852, 10.114], [9.206, 4.459, 9.429], [10.633, 1.024, 13.758], [4.172, 0.146, 9.353], [4.242, 7.419, 10.338], [7.561, 4.238, 12.57], [4.865, 7.694, 11.867], [4.639, 8.942, 9.779], [10.734, 6.136, 13.72], [7.96, 9.428, 8.591], [4.39, 0.696, 13.422], [8.4, 2.133, 11.086], [6.523, 4.466, 6.099], [3.907, 4.44, 5.962], [3.986, 0.092, 6.208], [8.61, 8.898, 9.962], [1.427, 7.761, 6.133], [8.323, 10.082, 7.164], [5.904, 2.285, 12.067], [2.543, 6.471, 16.319], [5.176, 6.732, 6.2], [1.083, 5.178, 8.786], [6.45, 5.825, 8.318], [5.37, 0.556, 8.347], [7.614, 0.93, 19.62], [2.183, 9.704, 17.123], [7.858, 4.266, 22.649], [4.34, 5.35, 18.988], [8.164, 7.801, 17.259], [8.886, 2.567, 19.681], [7.859, 8.047, 24.028], [0.863, 6.801, 22.447], [4.358, 4.272, 22.659], [6.109, 5.383, 22.932], [4.357, 8.05, 24.034], [9.776, 0.457, 17.235], [6.109, 0.139, 22.941], [0.859, 4.271, 22.658], [9.608, 1.501, 24.421], [6.982, 1.278, 17.638], [2.608, 1.506, 24.428], [4.358, 2.802, 24.052], [6.109, 1.503, 24.418], [0.615, 6.781, 20.403], [7.577, 7.571, 20.544], [1.114, 5.835, 18.664], [2.609, 9.198, 24.465], [2.608, 3.951, 24.472], [4.723, 5.298, 14.982], [1.406, 8.538, 19.641], [9.605, 3.947, 24.47], [0.861, 9.525, 22.648], [4.351, 1.553, 22.465], [7.07, 6.903, 18.638], [2.607, 6.756, 24.412], [6.082, 0.519, 20.786], [7.857, 1.549, 22.463], [8.973, 5.892, 17.064], [1.13, 0.609, 19.085], [6.294, 5.712, 20.796], [3.026, 0.129, 20.819], [4.338, 1.704, 20.422], [10.132, 8.14, 17.513], [4.346, 6.801, 22.448], [10.214, 9.587, 19.031], [0.86, 8.049, 24.033], [6.111, 9.194, 24.46], [2.609, 0.144, 22.946], [7.859, 9.521, 22.642], [5.841, 2.738, 19.398], [6.235, 4.22, 17.147], [4.357, 9.526, 22.649], [2.537, 4.374, 19.028], [0.858, 2.802, 24.053], [0.434, 6.336, 16.844], [9.61, 6.751, 24.4], [2.962, 9.694, 18.987], [9.608, 5.382, 22.932], [2.608, 5.388, 22.937], [4.532, 6.799, 20.382], [2.717, 2.976, 20.45], [6.112, 3.948, 24.471], [8.051, 9.447, 18.84], [4.09, 8.065, 18.844], [6.107, 6.754, 24.399], [0.86, 1.553, 22.466], [7.858, 2.8, 24.049], [9.553, 5.53, 20.751], [9.549, 0.365, 20.606], [9.607, 9.192, 24.458], [3.34, 3.573, 17.222], [0.38, 2.061, 20.21], [9.61, 0.138, 22.942], [0.905, 3.132, 18.643], [7.857, 6.795, 22.445], [5.228, 2.416, 17.35], [7.581, 4.463, 19.096], [8.782, 3.021, 15.847], [3.958, 1.107, 16.041], [7.394, 9.393, 15.918], [8.322, 0.881, 16.082], [1.697, 1.544, 16.871], [0.349, 7.238, 14.944], [2.564, 5.836, 20.792], [9.656, 4.933, 14.287], [3.967, 1.029, 18.538], [7.016, 4.564, 14.9], [4.847, 6.463, 17.042], [5.874, 8.307, 20.824], [8.593, 5.958, 10.91], [9.571, 8.133, 20.402], [5.886, 2.356, 15.152], [0.786, 4.335, 16.156], [1.719, 5.468, 13.653], [2.455, 8.758, 15.123], [2.875, 4.687, 15.072], [3.342, 2.917, 14.284]]}, "notes_on_the_results": {"known_limit": "Where our DFT code holds a lanthanide's 4f shell in the core, it uses pslibrary's PAW files with an added f projector. That projector was set by agreement with VASP, so a repeat in VASP isn't wholly independent. "}, "run_times": ["melt and quench of 2 cells with the learned potential PET-MAD, 64 runs (165 atoms): 2,134 to 5,197 s each on 4 vCPUs (AMD EPYC, Intel Xeon).", "r²SCAN relaxation in our DFT code, 128 runs (165 atoms): 143 to 984 s each on 16 vCPUs (AMD EPYC, Intel Xeon).", "HSE06 single point in our DFT code, 4 runs (165 atoms): 661 to 1,002 s each on 16 vCPUs (AMD EPYC, Intel Xeon)."]}